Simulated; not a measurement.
{"formula": "PbHfCl6", "space_group": "P-31c", "property": "one free layer's structure and bands, and the energy to peel it off the crystal", "method": {"name": "r²SCAN+rVV10, with HSE06 for the gap that is marked so", "program": "dft", "known_error": "In our tests its exfoliation energies lay within the wide scatter of measurements for three crystals and 35% under the one measurement for a fourth, the gaps of 11 monolayers were on average a fifth narrower than tunnelling spectra give on a substrate (which itself narrows them), and the ionisation energies of three dichalcogenides were within 0.15 eV of the usual values on a substrate, so that with the narrow gaps their affinities came out 0.4 to 0.6 eV too large, while wide-gap BN's ionisation energy was 1.5 eV too small. Those tests were all without HSE06."}, "notes": ["The layer's other figures leave out spin–orbit coupling.", "The shortest contact between the crystal's layers is Cl–Cl.", "The layer was relaxed with about 14 Å of vacuum between its images, keeping its symmetry, and wasn't tested for distortions or unstable vibrations. Its cell is converged to about 0.3% by its stress, with any steps made between relaxations in fixed cells.", "The space group and the ground state are the bulk crystal's, as are the sizes of the errors in the later notes, though their warnings about the method hold for the layer too.", "The remaining notes are on the crystal's structure and ground state.", "The gap of a halide in r²SCAN+rVV10 is typically 25 to 35% too narrow, by our tests.", "With spin–orbit coupling a gap in r²SCAN+rVV10 is usually too narrow, so it needn't be nearer the real one than the gap without."], "caution": "Some of these results are doubtful; see the notes after them.", "values": {"exfoliation_energy_meV_per_Å2": 9.3, "exfoliation_energy_meV_per_atom": 49, "exfoliation_energy_from_a_better_stacking_meV_per_Å2": 9.5, "layer_band_gap_eV": 4.34, "layer_gap_is_direct": true, "layer_valence_top_at": "a point 0.5 of the way from Γ to K", "layer_conduction_bottom_at": "a point 0.5 of the way from Γ to K", "layer_band_gap_hse06_eV": 5.12, "layer_band_gap_with_spin_orbit_eV": 3.99, "layer_ionisation_energy_eV": 7.87, "layer_electron_affinity_eV": 3.53, "layer_magnetic_order": "none", "layer_thickness_between_outermost_nuclei_Å": 2.86, "layer_strain_when_freed_percent": 0.0, "layer_spacing_in_the_crystal_Å": 5.73, "shortest_contact_between_layers_Å": 3.55}, "structure": {"free_layer": {"layer_group_in_its_standard_setting": "p312", "cell": {"a": 6.953, "b": 6.953, "gamma": 120.0}, "columns": ["element", "x", "y", "height_Å"], "atoms": [["Pb", 0.3333, 0.6667, 0.0], ["Hf", 0.0, 0.0, 0.0], ["Cl", 0.2878, 0.2873, -1.431], ["Cl", 0.7127, 0.0004, -1.431], ["Cl", 0.9996, 0.7122, -1.431], ["Cl", 0.2878, 0.0004, 1.431], ["Cl", 0.7127, 0.7122, 1.431], ["Cl", 0.9996, 0.2873, 1.431]], "relaxed_in": "r²SCAN+rVV10"}, "bulk_crystal": {"cell": {"a": 6.953, "c": 11.469}, "sites": [["Pb", "2a", 0, 0, 0.25], ["Hf", "2c", "1/3", "2/3", 0.25], ["Cl", "12i", 0.0456, 0.3787, 0.1255]], "relaxed_in": "r²SCAN+rVV10", "starting_structure": "a guess, made by putting other elements into another crystal's structure, and relaxing or resizing it with learned potentials"}}, "ground_state": {"method": "r²SCAN+rVV10", "program": "dft", "energy_above_hull_meV_per_atom": 15, "magnetic_order": "none"}, "notes_on_the_results": {"notes": ["By an estimate from runs of rigid layers, the crystal would gain 0.2 meV/Å² by sliding its layers to another stacking.", "Where the edges lie is less sure than the gap, since other valleys may come close.", "In HSE06, by the DFT code, at the same positions and without spin–orbit coupling, the layer's gap is 5.12 eV, direct or nearly so. The crystal's gap in HSE06 is 4.95 eV.", "In the DFT code's r²SCAN+rVV10, the layer's gap is 3.99 eV with spin–orbit coupling and 4.34 eV without."]}, "run_times": {"this_property": ["r²SCAN+rVV10 single point, 8 runs: from 14 s (8 atoms, 16 k-points, cell with vacuum) to 49 s (16 atoms, 48 k-points) on 4 vCPUs (Intel Xeon), summing to 3.8 min.", "r²SCAN+rVV10 single point, 2 runs (16 atoms, 48 k-points): 6 to 10 s each on 16 vCPUs (AMD EPYC).", "r²SCAN+rVV10 relaxation in a fixed cell, 2 runs (8 atoms, 16 k-points, cell with vacuum, 4 steps): 23 to 25 s each on 4 vCPUs (Intel Xeon).", "r²SCAN+rVV10 single point with band energies, 4 runs (8 atoms, 16 k-points, cell with vacuum): from 9 s (bands at 40 k-points) to 13 s (bands at 29 k-points) on 16 vCPUs (AMD EPYC), summing to 44 s.", "HSE06 single point with band energies, 2 runs (12 k-points): 15 s (16 atoms, bands at 4 k-points) and 26 s (8 atoms, bands at 3 k-points, cell with vacuum) on 16 vCPUs (AMD EPYC).", "r²SCAN+rVV10+SOC single point with band energies, 2 runs (8 atoms, 12 k-points, cell with vacuum): 12 s (bands at 12 k-points) and 13 s (with a search for the band edges over many further k-points) on 16 vCPUs (AMD EPYC).", "Together these used 52 vCPU-minutes."]}}